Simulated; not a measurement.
{"formula": "Sc6NiGa5", "space_group": "Cmmm", "property": "plasma frequency and Fermi velocity", "method": {"name": "r²SCAN", "program": "The DFT code and BoltzTraP2 26.3.1", "known_error": "In our tests on 28 metals, its plasma frequencies missed the measured ones by 13% in the median and were mostly too high, most of all in the magnets Fe and FeSn, at 1.7 and 2.6 times the measured."}, "notes": ["BoltzTraP2 interpolated the bands from 1111 irreducible k-points. The sums over the Fermi surface are at 300 K, without spin–orbit coupling. The plasma frequency is Drude's, unscreened. All electrons are taken to have one mean free path λ, which isn't calculated. Correlations that make electrons heavier are left out.", "These are the figures of the magnetic order that is given, and can change much with that order.", "The remaining notes are on the crystal's structure and ground state.", "r²SCAN can give a metal moments that are too large, or that the real one lacks, and can choose the wrong order."], "caution": "The crystal's structure or ground state is in some doubt; see the notes after the results.", "values": {"plasma_frequency_eV": 2.6, "rms_fermi_velocity_1e5_m_per_s": 3.16, "resistivity_times_mean_free_path_1e-16_ohm_m2": 25.7, "lowest_plasma_frequency_eV": 2.55, "highest_plasma_frequency_eV": 2.64, "resistivity_times_mean_free_path_along_best_axis_1e-16_ohm_m2": 24.5, "resistivity_times_mean_free_path_along_worst_axis_1e-16_ohm_m2": 26.6, "spin_polarisation_of_current_percent": -2}, "structure": {"cell": {"a": 4.693, "b": 14.085, "c": 6.602}, "sites": [["Sc", "4k", 0, 0, 0.2459], ["Sc", "8n", 0, 0.3365, 0.2448], ["Ni", "2b", 0.5, 0, 0], ["Ga", "2c", 0.5, 0, 0.5], ["Ga", "4i", 0, 0.1636, 0], ["Ga", "4j", 0, 0.1692, 0.5]], "relaxed_in": "r²SCAN", "starting_structure": "a calculated one from the Alexandria database"}, "ground_state": {"method": "r²SCAN", "program": "dft", "energy_above_hull_meV_per_atom": 62, "magnetic_order": "ferromagnetic", "kind_of_order_is_decided_in_this_method": false}, "notes_on_the_results": {"notes": ["The plasma frequency is 2.64 eV along b, 2.61 along a and 2.55 along c, with a root mean square of 2.60.", "The resistivity times λ is 24.5 × 10⁻¹⁶ Ω m² along a, 26.1 along b and 26.6 along c, with a harmonic mean of 25.7.", "The mean plasma frequency is 1.82 eV for the majority spin and 1.85 eV for the minority spin, which add in squares. In these sums the two spins have 0.25 and 0.22 states per eV and atom, with root-mean-square velocities of 3.04 and 3.28 × 10⁵ m/s. With one relaxation time, the current's spin polarisation is 2%, in favour of the minority spin.", "The remaining notes are on the crystal's structure and ground state.", "The magnetic order is undecided, since the lowest states are too close to rank with confidence."]}, "run_times": {"this_property": ["r²SCAN single point with band energies, 8 runs (12 atoms, 432 k-points, spin-polarised): from 25 s (bands at 70 k-points) to 49 s (bands at 556 k-points) on 16 vCPUs (AMD EPYC), summing to 5.4 min.", "BoltzTraP2, band interpolation and Boltzmann transport, 4 runs (12 atoms): from 4 s (14 bands, 70 irreducible k-points) to 14 s (15 bands, 1,111 irreducible k-points) on 4 vCPUs (Intel Xeon), summing to 32 s.", "Together these used 88 vCPU-minutes."]}}